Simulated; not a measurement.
{"formula": "C10H20N2O6", "space_group": "P2_1/c", "property": "Bader charges", "method": {"name": "r²SCAN+rVV10, with Bader's analysis of the density", "program": "our DFT code", "known_error": "In our tests on over 100 crystals, our DFT code's and VASP's mean charges of an element differed by 0.01 e in the median, and by about 0.3 e at most, in perchlorates, where our DFT code's match a calculation with all the electrons."}, "notes": ["Sites are numbered by element in the order of the structure's list, and are given only where an element's atoms differ by 0.05 e or more.", "A Bader charge is not an oxidation state: in a salt it's usually smaller, and in an alloy it also counts how the atoms share the space.", "Our own script averages the atoms' charges, and gives any maximum of the density on a bond between two like atoms of a non-metal or metalloid to those atoms.", "The remaining notes are on the crystal's structure and ground state.", "In a crystal of molecules, the gap in r²SCAN+rVV10 was typically 35 to 45% narrower than by G₀W₀ in our tests."], "structure": {"cell": {"a": 9.621, "b": 6.396, "c": 10.632, "beta": 101.9}, "sites": [["C", "4e", 0.0497, 0.0826, 0.4777], ["C", "4e", 0.1869, 0.6218, 0.3988], ["C", "4e", 0.2899, 0.7162, 0.8683], ["C", "4e", 0.339, 0.1477, 0.8344], ["C", "4e", 0.4362, 0.5251, 0.3075], ["H", "4e", 0.0783, 0.6803, 0.3768], ["H", "4e", 0.1232, 0.1835, 0.8404], ["H", "4e", 0.1541, 0.0299, 0.7218], ["H", "4e", 0.2143, 0.5729, 0.4994], ["H", "4e", 0.2542, 0.6645, 0.768], ["H", "4e", 0.2939, 0.5815, 0.9317], ["H", "4e", 0.3366, 0.2251, 0.266], ["H", "4e", 0.3721, 0.2054, 0.9326], ["H", "4e", 0.4073, 0.5702, 0.2054], ["H", "4e", 0.454, 0.5293, 0.6716], ["O", "4e", 0.0123, 0.1434, 0.3626], ["O", "4e", 0.1573, 0.1414, 0.5565], ["O", "4e", 0.4305, 0.7025, 0.387], ["N", "4e", 0.1927, 0.0654, 0.8183]], "relaxed_in": "r²SCAN+rVV10", "starting_structure": "a measured one from the Crystallography Open Database"}, "values": {"mean_charges_e": {"C": 0.67, "H": 0.15, "O": -1.22, "N": -1.15}, "charges_of_unlike_sites_e": {"C1": 1.72, "C2": 0.3, "C3": 0.5, "C4": 0.3, "C5": 0.51, "H1": 0.08, "H2": 0.54, "H3": 0.51, "H4": 0.05, "H5": 0.02, "H6": 0.07, "H7": 0.06, "H8": 0.09, "H9": 0.03, "H10": 0.04, "O1": -1.27, "O2": -1.27, "O3": -1.11}, "mean_basin_volumes_Å3": {"C": 7.0, "H": 5.9, "O": 16.8, "N": 10.4}}, "ground_state": {"method": "r²SCAN+rVV10", "program": "our DFT code", "energy_above_hull_meV_per_atom": 166, "magnetic_order": "none"}, "notes_on_the_results": {"notes": ["The basins leave out 3% of the cell, where the density is under 0.001 electrons per bohr³."]}, "run_times": {"this_property": ["Our DFT code, r²SCAN+rVV10 single point with Bader charges (76 atoms, 60 k-points): 27 s on 16 vCPUs (AMD EPYC)."]}}